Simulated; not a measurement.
{"formula": "CuAlSe2", "space_group": "I-42d", "property": "surface energy and band edges", "of": {"face": "(1 0 1)", "terminations": ["Se, with Al at 0.61 Å, Se at 1.23 Å and Al at 1.86 Å beneath it as cut", "Cu, with Se at 0.62 Å and Cu at 1.25 Å beneath it as cut"]}, "method": {"name": "r²SCAN on a slab, with HSE06 for the band edges that are marked so", "program": "dft", "known_error": "In our tests on ten faces, ionisation energies were on average 0.4 eV off in HSE06 and 0.8 in r²SCAN, and up to 1.1 and 1.7 too low (MgO), and seven faces' affinities 0.3 and 0.4 eV off on average, and up to 0.9 and 1.2; the surface energy is untested."}, "notes": ["The cut breaks 8.7 Cu–Se (2.42 Å) and 2.9 Al–Se (2.40 Å) bonds per nm², for the two new faces together.", "The slab's two sides differ, so its energy and stress are their means, and any pair of numbers is in the order of the terminations.", "The slab is bare and stoichiometric. A learned potential (PET-OMat) chose its cut and starting positions, from which r²SCAN relaxed it, with its middle held. A reconstruction may have been missed.", "The remaining notes are on the crystal's structure and ground state.", "r²SCAN puts Cu's and Ag's filled d levels too high, so such a compound's gap is typically 0.6 to 1.1 eV too narrow, and can close."], "caution": "Some of these results are doubtful; see the notes after them.", "values": {"mean_surface_energy_J_per_m2": 0.48, "ionisation_energy_eV": [5.39, 5.16], "electron_affinity_eV": [3.89, 3.66], "ionisation_energy_hse06_eV": [6.01, 5.8], "electron_affinity_hse06_eV": [3.73, 3.51], "mean_tensile_surface_stress_averaged_over_directions_N_per_m": 0.0, "outer_atoms_move_out_from_slab_middle_A": [{"Se": -0.05}, {"Cu": -1.0}]}, "structure": {"cell": {"a": 5.595, "c": 11.046}, "sites": [["Cu", "4a", 0, 0, 0], ["Al", "4b", 0, 0, 0.5], ["Se", "8d", 0.2526, 0.25, 0.125]], "relaxed_in": "r²SCAN", "starting_structure": "a measured one from the Crystallography Open Database", "slab": {"atoms": 40, "thickness_A": 25.0, "surface_cell": {"a": 5.59, "b": 6.79, "gamma": 114.3}}}, "ground_state": {"method": "r²SCAN", "program": "dft", "energy_above_hull_meV_per_atom": 0, "magnetic_order": "none"}, "notes_on_the_results": {"notes": ["Relaxing forms new Cu–Cu bonds of 2.66 Å.", "It moves Cu atoms by up to 1.2 Å, so the values are of a face that has rearranged, and may no longer end as it was cut."]}, "run_times": {"this_property": ["The learned potential PET-OMat, first guess at the structure, which DFT may not use (8 atoms): 5 s on 4 vCPUs (AMD EPYC).", "The learned potential PET-OMat, screening and relaxations of candidate slabs, 3 runs (at most 128 atoms): from 33 s (1 face) to 3.2 min (13 faces) on 16 vCPUs (Intel Xeon), summing to 4.5 min.", "r²SCAN relaxation in a fixed cell, 6 runs (cell with vacuum): from 73 s (24 atoms, 9 k-points, 6 steps) to 11 min (48 atoms, 6 k-points, 6 steps) on 16 vCPUs, summing to 33 min.", "r²SCAN single point, 6 runs: from 6 s (8 atoms, 63 k-points) to 35 s (24 atoms, 9 k-points, cell with vacuum) on 4 vCPUs (AMD EPYC), summing to 1.8 min.", "r²SCAN single point, 7 runs (cell with vacuum): from 22 s (24 atoms, 12 k-points) to 5.8 min (48 atoms, 12 k-points) on 16 vCPUs, summing to 16 min.", "r²SCAN single point with band energies, 3 runs (cell with vacuum): from 3.0 min (40 atoms, 12 k-points, bands at 29 k-points) to 15 min (72 atoms, 12 k-points, bands at 18 k-points) on 16 vCPUs, summing to 21 min.", "r²SCAN single point with band energies (8 atoms, 75 k-points, bands at 1 k-point): 9 s on 4 vCPUs (AMD EPYC).", "HSE06 single point with band energies (8 atoms, 75 k-points, bands at 1 k-point): 38 s on 16 vCPUs (AMD EPYC).", "HSE06 single point, 2 runs (24 atoms, cell with vacuum): 2.6 min (4 k-points) and 3.8 min (6 k-points) on 16 vCPUs (AMD EPYC).", "HSE06 single point (48 atoms, 6 k-points, cell with vacuum): 44 min on 32 vCPUs (AMD EPYC).", "Together these used 45 vCPU-hours.", "These runs were for 3 cuts of its faces together."]}}